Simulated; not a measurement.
{"formula": "K3Ca2UO6", "space_group": "C2/m", "property": "Bader charges", "method": {"name": "r²SCAN+U (U = 1 eV on uranium), with Bader's analysis of the density", "program": "our DFT code", "known_error": "In our tests on over 100 crystals, our DFT code's and VASP's mean charges of an element differed by 0.01 e in the median, and by about 0.3 e at most, in perchlorates, where our DFT code's match a calculation with all the electrons."}, "notes": ["A Bader charge is not an oxidation state: in a salt it's usually smaller, and in an alloy it also counts how the atoms share the space.", "Our own script averages the atoms' charges, and gives any maximum of the density on a bond between two like atoms of a non-metal or metalloid to those atoms.", "The values leave out spin–orbit coupling.", "The remaining notes are on the crystal's structure and ground state.", "The ground state's moments on uranium are the spins alone, without the orbital moments that spin–orbit coupling brings. The real moments on uranium, and their order, may be quite different, or they may vanish.", "In our tests on UO₂, CeO₂ and CeF₃, the gap in r²SCAN+U was about 1 to 3 eV too narrow (against the measured gaps in Chen and Kaltsoyannis, J. Phys. Chem. C 126, 11426, 2022; Lukens et al., Chemical Science, 2023; and Itoh et al., Journal of Luminescence, 2009).", "With spin–orbit coupling a gap in r²SCAN+U is usually too narrow, so it needn't be nearer the real one than the gap without.", "r²SCAN+U can choose the wrong magnetic order, or give one to a crystal that really has none."], "caution": "The crystal's structure or ground state is in some doubt; see the notes after the results.", "values": {"mean_charges_e": {"K": 0.81, "Ca": 1.55, "U": 2.71, "O": -1.37}, "mean_basin_volumes_Å3": {"K": 18.7, "Ca": 12.1, "U": 15.7, "O": 16.3}}, "structure": {"cell": {"a": 6.022, "b": 10.425, "c": 6.484, "beta": 108.01}, "sites": [["K", "2a", 0, 0, 0], ["K", "4g", 0, 0.3275, 0], ["Ca", "4h", 0, 0.1664, 0.5], ["U", "2d", 0, 0.5, 0.5], ["O", "4i", 0.2578, 0, 0.6895], ["O", "8j", 0.2163, 0.3468, 0.689]], "relaxed_in": "r²SCAN+U (U = 1 eV on uranium)", "starting_structure": "a calculated one from the Alexandria database"}, "ground_state": {"method": "r²SCAN+U", "program": "our DFT code", "energy_above_hull_meV_per_atom": 0, "magnetic_order": "ferromagnetic", "kind_of_order_is_decided_in_this_method": false}, "notes_on_the_results": {"notes": ["The remaining notes are on the crystal's structure and ground state.", "The magnetic order is undecided, since the lowest states are too close to rank with confidence."]}, "run_times": {"this_property": ["Our DFT code, r²SCAN+U single point with Bader charges (12 atoms, 192 k-points, spin-polarised): 19 s on 16 vCPUs (Intel Xeon)."]}}